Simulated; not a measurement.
{"formula": "Na2PaGeSe4", "space_group": "P2/m", "property": "magnetic ground state among collinear orders", "method": {"name": "r²SCAN+rVV10", "program": "dft", "known_error": "On compounds of Ce, Yb and the actinides in our tests, it told rightly whether a magnet has a net moment or is an antiferromagnet in 29 of 41, and gave moments to 30 of 43 that have no magnetic order. Its competing phases and elements may have used any of our builds. Put on one zero, their energies agreed within 0.13 meV per atom in nine of ten, but about one magnetic run in fifty ended in another state."}, "notes": ["The moments are spins alone, and a site's is that within a sphere whose radius is about 0.4 of its atom's shortest bond.", "A partly filled 5f shell has several states in r²SCAN, and a calculation can end in one that is up to 0.1 eV per atom above the lowest, with another gap and another ranking of the magnetic orders.", "The moments on protactinium are the spins alone, without the orbital moment, which opposes the spin and is usually as large or larger. The real moments on protactinium, and their order, may be quite different, or they may vanish.", "r²SCAN puts the filled 5f levels of protactinium too high and the empty ones too low, so the real gap may be much wider than r²SCAN's."], "caution": "Some of these results are doubtful; see the notes after them.", "values": {"magnetic_order": "antiferromagnetic", "kind_of_order_is_decided_in_this_method": true, "net_moment_μB_per_formula_unit": 0.0, "site_moments_μB": {"Pa": [0.97, -0.97]}, "list_of_orders": [{"order": "the ground state's order (spins opposed in all of the Pa–Pa pairs at 4.16 Å and none at 7.17 Å)", "energy_meV_per_magnetic_atom": -2.0}, {"order": "spins opposed in all of the Pa–Pa pairs at 4.16 Å and half at 7.17 Å", "energy_meV_per_magnetic_atom": -1.7}, {"order": "spins opposed in all of the Pa–Pa pairs at 4.16 Å and all at 7.17 Å", "energy_meV_per_magnetic_atom": -1.2}, {"order": "spins opposed in none of the Pa–Pa pairs at 4.16 Å and half at 7.17 Å", "energy_meV_per_magnetic_atom": -0.2}, {"order": "parallel spins", "energy_meV_per_magnetic_atom": 0}]}, "structure": {"cell": {"a": 7.173, "b": 4.158, "c": 7.166, "beta": 108.97}, "sites": [["Na", "1a", 0, 0, 0], ["Na", "1e", 0.5, 0.5, 0], ["Pa", "1f", 0, 0.5, 0.5], ["Ge", "1g", 0.5, 0, 0.5], ["Se", "2m", 0.2468, 0, 0.7331], ["Se", "2n", 0.256, 0.5, 0.2725]], "relaxed_in": "r²SCAN+rVV10", "starting_structure": "a calculated one from the Alexandria database"}, "ground_state": {"method": "r²SCAN+rVV10", "program": "dft", "energy_above_hull_meV_per_atom": null}, "notes_on_the_results": {"notes": ["By their coarse meshes of k-points, the list's energies can be several meV off.", "Spins are opposed in all of the Pa–Pa pairs at 4.16 Å. The spins form alternating (010) layers, 4.2 Å apart.", "This is the lowest state found from nine collinear starts. The list's distances and energies, per Pa, are from rougher runs with fewer k-points, on the structure relaxed from parallel spins. With the full k-points, and relaxed only where that promised a gain, this state lies 1.7 meV per Pa below parallel spins. Relaxing this order promised next to no gain, so its structure is the one to which the parallel start relaxed. The list leaves out further states, from −0.1 up.", "The f electrons can settle in several states here, and a plain start needn't reach the lowest. So after a first relaxation and search of the magnetic orders, the DFT code searched for it, on coarse settings and with no symmetry imposed. The r²SCAN+rVV10 structure and order were then found again, starting from that search's orbitals. A lower state may still exist, as in a larger cell. The starts and orders that this record tells of are the second search's. Each search of the orbitals was also tried with a negligible U, of 10⁻⁶ eV, which can change where it ends. The crystal isn't compared with competing phases, since their orbitals weren't searched in that way. The ground state wasn't run with spin–orbit coupling, since such a run can't be started from chosen orbitals here."]}}